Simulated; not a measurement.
{"formula": "Mg4VO5", "space_group": "I4/m", "property": "effective masses", "method": {"name": "r²SCAN+U without spin–orbit coupling or phonons, as the bare bands' conductivity masses, averaged over each edge's carriers at 300 K", "program": "The DFT code and BoltzTraP2 26.3.1"}, "notes": ["A carrier's mass is the harmonic mean over directions.", "The distance to the next band is the least at one k-point, among the states within 0.1 eV of the edge.", "The moments are held in their order, which a real crystal may have lost at 300 K. Another order, even of nearly the same energy, can halve or double a heavy mass.", "Values are capped at 50 mₑ. A heavier mass is only rough, and the interpolation's noise can make it far too light.", "The magnetic cell is 4 times as large as the crystal's primitive cell. That folds the bands, so the next band can be the same one, brought from another wavevector.", "These masses can depend strongly on the U, and with the same U two codes differed by a quarter in one of our tests. Real carriers in such a crystal may hop as small polarons, which are left out.", "The remaining notes are on the crystal's structure and ground state.", "In our tests on oxides, the gap in r²SCAN with a U missed measured ones by 0.5 eV on average, and was about as often too wide as too narrow.", "r²SCAN+U can choose the wrong magnetic order, or give one to a crystal that really has none."], "caution": "Some of these results are doubtful; see the notes after them.", "values": {"electron_mass_mₑ": 0.38, "electron_masses_by_direction_mₑ": {"in the ab plane": 0.37, "along c": 0.41}, "electron_density_of_states_mass_mₑ": 0.38, "effective_density_of_conduction_states_at_300_K_per_cm3": 5.8e+18, "distance_to_the_next_conduction_band_of_its_spin_eV": 1.24, "hole_mass_mₑ": 30, "hole_masses_by_direction_mₑ": {"in the ab plane": 22, "along c": "over 50"}, "hole_density_of_states_mass_mₑ": 37, "effective_density_of_valence_states_at_300_K_per_cm3": 5.5e+21, "distance_to_the_next_valence_band_of_its_spin_eV": 0.0}, "structure": {"cell": {"a": 6.692, "c": 4.237}, "sites": [["Mg", "8h", 0.1995, 0.3988, 0], ["V", "2a", 0, 0, 0], ["O", "2b", 0, 0, 0.5], ["O", "8h", 0.1035, 0.6944, 0]], "relaxed_in": "r²SCAN+U (U = 1 eV on V)", "starting_structure": "a calculated one from the Alexandria database"}, "ground_state": {"method": "r²SCAN+U", "program": "dft", "energy_above_hull_meV_per_atom": 12, "magnetic_order": "antiferromagnetic"}, "notes_on_the_results": {"notes": ["Holes: 22.3 mₑ in the ab plane and 99 along c, with a harmonic mean of 30.1. Their density-of-states mass, with all bands and valleys, is 36.5 mₑ. Two bands of one spin meet at the edge.", "The remaining notes are on the crystal's structure and ground state.", "The lowest calculated mixture of competing phases rests on the fitted energy of V, with which that metal's compounds are usually off by 0.1 eV for each of its atoms, and seldom by over 0.3. Alloys and other metal-rich compounds of V are left out in r²SCAN+U, and one of them might lower the mixture."], "on_the_method": {"known_error": "We have no test on magnets or on bands as narrow as its holes', whose masses depend strongly on the functional and the U, and whose real carriers often hop as small polarons."}}, "run_times": {"this_property": ["r²SCAN+U single point with band energies, 7 runs (40 atoms, 96 k-points, spin-polarised): from 13 s (bands at 1 k-point) to 5.4 min (bands at 320 k-points) on 16 vCPUs, summing to 13 min.", "BoltzTraP2, band interpolation and Boltzmann transport (40 atoms, 14 bands, 239 irreducible k-points): 11 s on 4 vCPUs (AMD EPYC).", "Together these used 3.4 vCPU-hours."]}}